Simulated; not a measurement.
{"formula": "Nb2Se3", "space_group": "P2_1/m", "property": "electron–phonon coupling and superconductivity", "method": {"name": "An attempt at harmonic phonons and their coupling to the electrons by linear response in r²SCAN, without spin–orbit coupling", "program": "dft", "known_error": "In our tests, several metals that have been made had an imaginary phonon in PBEsol, and of the 48 that didn't, three had one in r²SCAN."}, "structure": {"cell": {"a": 6.601, "b": 3.471, "c": 9.293, "beta": 104.17}, "sites": [["Nb", "2e", 0.1148, 0.25, 0.1341], ["Nb", "2e", 0.3216, 0.25, 0.5023], ["Se", "2e", 0.5248, 0.25, 0.298], ["Se", "2e", 0.7304, 0.25, 0.0123], ["Se", "2e", 0.9666, 0.25, 0.6576]], "relaxed_in": "r²SCAN", "starting_structure": "a measured one from the Crystallography Open Database"}, "values": {"electron_phonon_coupling_lambda": null, "superconducting_temperature_K": null}, "measured": ["The measured superconducting critical temperature is 2 K, from the heat capacity, on a flux-grown single crystal (Hu et al., arXiv:0801.1682, 2008).", "The measured Sommerfeld coefficient is 9.96 mJ/K² per mole of formula units, by relaxation calorimetry, on a flux-grown single crystal (Hu et al., arXiv:0801.1682, 2008).", "A measured coefficient includes the enhancement of the electrons' mass by phonons and by spin fluctuations."], "ground_state": {"method": "r²SCAN", "program": "dft", "energy_above_hull_meV_per_atom": 38, "magnetic_order": "none"}, "notes_on_the_results": {"notes": ["No value is given. In r²SCAN it has an imaginary harmonic phonon, of 2.8i meV at q = (0, 0.33, 0) in the reciprocal axes of the cell that is given. The crystal may distort, or be held by its atoms' own motion, or the functional may be wrong. A mode this small can also come from too few k-points. In that phonon, Nb has 78% of the atoms' mean square displacement and Se 22%. That displacement is 75% along b and 25% in the plane of a and c. Of the mean square motion between Nb and its nearest neighbours (Se), 12% is along the bonds and the rest across them. The run stops at the first phonon past about 2.5i meV, so any that it hadn't reached may be more strongly imaginary. There were 3 runs, in which the phonons' mesh, the k-points and the Fermi surface's mesh stood for supercells of the following widths. At 12, 35 and 93 Å, some phonons came out imaginary between the calculated wavevectors. At 14, 28 and 111 Å, the same happened. At 16, 33 and 98 Å, a calculated phonon was imaginary, at 2.8i meV."]}, "run_times": {"this_property": ["r²SCAN single point (10 atoms, 48 k-points): 8 s on 4 vCPUs (AMD EPYC).", "r²SCAN single point (10 atoms, 440 k-points): 10 s on 16 vCPUs (AMD EPYC).", "r²SCAN relaxation (10 atoms, 180 k-points, 2 steps): 8 s on 16 vCPUs (AMD EPYC).", "r²SCAN DFPT electron–phonon coupling with its ground state, Boltzmann resistivity and Eliashberg equations, stopped early after an imaginary phonon, 3 runs (10 atoms): from 20 min (144 k-points, 18-point q-mesh) to 2.0 h (96 k-points, 12-point q-mesh) on 60 vCPUs (Intel Xeon), summing to 4.0 h.", "Together these used 240 vCPU-hours."]}}